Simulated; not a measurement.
{"formula": "KLuW2O8", "space_group": "C2/c", "property": "sound speeds, the Debye temperature, and rough estimates of the thermal conductivity", "method": {"name": "Christoffel's equation for sound, starting from the crystal as relaxed in vdW-DF2", "program": "VASP 6.6.1", "run_in": "vdW-DF2", "by_quantity": ["Debye temperature, longitudinal speed of sound, transverse speed of sound: vdW-DF2, from the elastic constants"], "in_general": "The elastic constants, from strained cells in the ground state's own method, give the speeds and the Debye temperature. Cahill's model gives the conductivity of a glass, and Slack's formula a rough one for the crystal, with no scattering calculated and the anharmonicity guessed from Poisson's ratio. In our test on 51 measured crystals, with r²SCAN's elastic constants, Slack's was typically off by a factor of 2.6, either way. The ground state's own program gives the stresses. Our own scripts fit the elastic constants to them, and apply the published formulas."}, "caution": "Some of these results are doubtful; see the notes after them.", "values": {"longitudinal_sound_speed_of_a_polycrystal_in_km/s": 4.11, "shear_sound_speed_of_a_polycrystal_in_km/s": 1.88, "Debye_mean_of_the_sound_speeds_in_km/s": 2.04, "highest_sound_speed_in_any_direction_in_km/s": 5.08, "lowest_sound_speed_in_any_direction_in_km/s": 0.67, "acoustic_impedance_of_a_polycrystal_in_MRayl": 29.1, "Debye_temperature_from_the_elastic_constants_in_K": 253, "least_lattice_thermal_conductivity_at_300_K_by_Cahill's_model_in_W/(m_K)": 0.71, "lattice_thermal_conductivity_at_300_K_by_Slack's_formula_in_W/(m_K)": 0.5}, "structure": {"cell": {"a": 11.003, "b": 10.445, "c": 7.714, "beta": 131.35}, "sites": [["K", "4e", 0, 0.2029, 0.25], ["Lu", "4e", 0, 0.7745, 0.25], ["W", "8f", 0.1979, 0.4974, 0.2361], ["O", "8f", 0.0204, 0.3906, 0.9634], ["O", "8f", 0.1291, 0.0887, 0.6906], ["O", "8f", 0.1927, 0.4219, 0.4436], ["O", "8f", 0.2157, 0.1539, 0.1178]], "relaxed_in": "vdW-DF2", "starting_structure": "a measured one from the Crystallography Open Database"}, "notes_on_the_results": {"notes": ["Sound, from the elastic constants by VASP's vdW-DF2: in a polycrystal 4.11 km/s lengthwise and 1.88 in shear, from a bulk modulus of 86.3 GPa, a shear modulus of 25.1 GPa and a density of 7.08 g/cm³. Its acoustic impedance is 29.1 MRayl.", "The three waves' speeds in km/s are 3.98, 2.68 and 1.05 along a; 4.73, 2.87 and 0.67 along b; 4.22, 2.63 and 2.31 along c. Over all directions they range from 0.67 to 5.08.", "Debye temperature: 253 K, from a mean speed of 2.04 km/s, which is over the single crystal's directions and weights the slowest waves most.", "Cahill's model gives 0.71 W/(m K) at 300 K for the conductivity that its lattice would have as a glass, which is roughly the least that it could have.", "Slack's formula gives 0.52 W/(m K) at 300 K, for 24 atoms in the primitive cell and a Grüneisen parameter of 2.29, which is only guessed from Poisson's ratio, 0.37. No scattering of phonons was calculated. That is under the value for a glass, so one of the two estimates has failed here."]}, "run_times": {"this_calculation": ["The learned potential PET-OMat, finite-difference Hessian to precondition DFT's relaxation, 9 runs (24 atoms): 10 to 15 s each on 4 vCPUs (AMD EPYC), summing to 1.9 min.", "VASP, vdW-DF2 relaxation in a fixed cell for the elastic constants, 9 runs (24 atoms, 60 k-points): from 4.8 min (2 steps) to 25 min (7 steps) on 32 vCPUs, summing to 2.1 h.", "Together these used 67 vCPU-hours."]}}